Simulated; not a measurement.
{"formula": "LaMg4", "space_group": "I4/m", "property": "plasma frequency and Fermi velocity", "method": {"name": "r²SCAN", "program": "The DFT code and BoltzTraP2 26.3.1", "known_error": "In our tests on 28 metals, its plasma frequencies missed the measured ones by 13% in the median and were mostly too high, most of all in the magnets Fe and FeSn, at 1.7 and 2.6 times the measured."}, "notes": ["BoltzTraP2 interpolated the bands from 644 irreducible k-points. The sums over the Fermi surface are at 300 K, without spin–orbit coupling. The plasma frequency is Drude's, unscreened. All electrons are taken to have one mean free path λ, which isn't calculated. Correlations that make electrons heavier are left out."], "structure": {"cell": {"a": 7.094, "c": 5.225}, "sites": [["La", "2a", 0, 0, 0], ["Mg", "8h", 0.1976, 0.4615, 0]], "relaxed_in": "r²SCAN", "starting_structure": "a calculated one from the Alexandria database"}, "values": {"plasma_frequency_eV": 3.08, "rms_fermi_velocity_1e5_m_per_s": 4.46, "resistivity_times_mean_free_path_1e-16_ohm_m2": 25.3, "lowest_plasma_frequency_eV": 2.94, "highest_plasma_frequency_eV": 3.36, "resistivity_times_mean_free_path_along_best_axis_1e-16_ohm_m2": 22.4, "resistivity_times_mean_free_path_along_worst_axis_1e-16_ohm_m2": 27.0}, "ground_state": {"method": "r²SCAN", "program": "dft", "energy_above_hull_meV_per_atom": 66, "magnetic_order": "none"}, "notes_on_the_results": {"notes": ["The plasma frequency is 2.94 eV in the ab plane and 3.36 along c, with a root mean square of 3.08. On their own k-mesh, these sums have 0.48 states per eV and atom at the Fermi level.", "The resistivity times λ is 27.0 × 10⁻¹⁶ Ω m² in the ab plane and 22.4 along c, with a harmonic mean of 25.3."]}, "run_times": {"this_property": ["r²SCAN single point with band energies, 2 runs (5 atoms, 320 k-points): 10 s (bands at 94 k-points) and 18 s (bands at 282 k-points) on 4 vCPUs (Intel Xeon).", "r²SCAN single point with band energies, 3 runs (5 atoms, 320 k-points): from 5 s to 11 s (both of those: bands at 320 k-points) on 16 vCPUs (Intel Xeon), summing to 22 s.", "BoltzTraP2, band interpolation and Boltzmann transport, 3 runs (5 atoms): from 5 s (4 bands, 94 irreducible k-points) to 8 s (5 bands, 282 irreducible k-points) on 4 vCPUs (Intel Xeon), summing to 18 s.", "Together these used 8.9 vCPU-minutes."]}}